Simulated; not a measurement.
{"material": "amorphous Sb₂₂Te₃₂Se₂₄S₂₂", "nominal_atomic_percent": {"S": 22.0, "Sb": 22.0, "Se": 24.0, "Te": 32.0}, "how_its_cells_were_made": "A learned potential (a NEP) cooled 6 melts of about 100 atoms (starting temperature 1200 K) at 0.7 K/ps, under 0.3 GPa, and another, PET-MAD, annealed them. VASP, in r²SCAN+rVV10 without spin, then relaxed each glass's atoms and volume at 0 K. The melts were cooled under a load, which was chosen to bring six trial glasses near their measured densities. So fast a quench leaves more disorder than a real glass has, and the composition may really crystallise or unmix.", "cell": "Number 1 of 6. One cell's values scatter about the glass's.", "atoms_in_the_cell": {"S": 22, "Sb": 22, "Se": 24, "Te": 32}, "structure": {"method": "A learned potential's quench, last relaxed in r²SCAN+rVV10 by our DFT code.", "cubic_cell_side_angstrom": 14.548, "positions_angstrom": {"S": [[4.66, 12.36, 10.33], [8.5, 4.55, 8.36], [11.53, 10.21, 9.94], [8.62, 8.37, 12.46], [13.24, 13.18, 11.06], [1.72, 3.17, 8.08], [7.04, 4.71, 12.83], [2.9, 4.57, 13.73], [6.61, 2.61, 1.89], [11.04, 11.32, 13.17], [8.41, 1.3, 13.21], [8.98, 0.94, 9.72], [9.47, 1.27, 6.41], [1.14, 13.27, 1.03], [5.1, 7.67, 12.48], [12.63, 1.71, 8.1], [12.41, 2.27, 4.63], [6.34, 2.94, 5.73], [13.77, 9.12, 5.08], [11.69, 2.05, 11.75], [11.74, 6.48, 4.03], [12.68, 14.29, 14.31]], "Sb": [[13.16, 3.17, 10.02], [11.93, 12.51, 9.09], [10.38, 11.9, 0.91], [6.6, 14.09, 10.47], [7.06, 6.96, 13.9], [2.79, 7.06, 13.36], [14.11, 6.88, 4.16], [9.28, 2.72, 11.38], [11.26, 13.74, 12.4], [11.2, 3.11, 6.62], [9.71, 9.66, 8.39], [7.52, 2.19, 7.8], [13.83, 12.06, 14.34], [0.68, 3.31, 4.91], [11.41, 3.78, 2.84], [8.06, 2.09, 4.07], [11.62, 8.26, 1.3], [6.2, 10.47, 10.11], [8.55, 3.03, 0.45], [2.16, 5.59, 7.35], [11.28, 9.05, 4.9], [8.24, 12.86, 6.16]], "Se": [[12.67, 11.33, 2.05], [10.68, 7.68, 7.02], [3.31, 7.21, 1.36], [9.54, 12.5, 3.95], [3.17, 0.89, 5.05], [14.24, 11.92, 7.92], [7.62, 7.7, 3.55], [0.33, 4.04, 2.42], [6.53, 10.54, 7.36], [12.82, 8.59, 13.53], [6.16, 14.39, 7.88], [6.32, 13.75, 4.62], [4.83, 6.32, 8.19], [1.58, 9.91, 0.29], [10.09, 6.11, 0.75], [11.09, 11.42, 6.34], [9.35, 9.55, 1.22], [2.84, 4.92, 4.94], [8.28, 12.12, 10.41], [9.28, 4.4, 4.23], [14.09, 5.33, 6.37], [5.68, 2.8, 9.84], [0.93, 5.71, 10.06], [10.27, 1.61, 1.8]], "Te": [[2.28, 14.28, 10.99], [7.61, 13.33, 2.44], [2.82, 3.5, 11.58], [5.65, 5.19, 10.77], [7.26, 6.16, 7.17], [1.07, 10.0, 10.8], [1.64, 14.1, 8.34], [3.44, 1.62, 1.73], [8.28, 7.7, 10.12], [1.75, 13.19, 5.0], [4.27, 0.88, 13.76], [3.59, 9.12, 5.21], [14.24, 6.75, 0.04], [5.78, 5.99, 4.09], [4.25, 11.46, 6.5], [4.99, 5.15, 1.61], [3.53, 1.68, 7.47], [13.58, 7.26, 10.05], [5.45, 9.6, 0.76], [1.58, 8.77, 7.25], [13.47, 12.79, 5.59], [6.31, 9.89, 3.4], [13.05, 4.39, 13.44], [10.77, 5.75, 12.81], [1.97, 11.47, 2.43], [4.73, 12.83, 0.2], [0.68, 1.71, 12.11], [0.65, 1.5, 1.85], [6.93, 11.38, 13.72], [3.21, 8.68, 9.54], [11.38, 5.43, 9.61], [2.8, 11.11, 12.85]]}}, "density": {"method": "The volume that VASP's r²SCAN+rVV10 gave after the learned potential's quench.", "known_error": "It was about 4% under the measured density in 32 chalcogenide glasses and films.", "g_per_cm3": 5.05}, "thermal_conductivity": {"method": "Calculated by the harmonic theory of Allen and Feldman, in r²SCAN+rVV10 without spin, by our plane-wave PAW DFT code. That relaxed the cell's atoms again at its volume, to 0.003 eV/Å, and found its force constants by perturbation theory, at 300 eV and Γ. They were interpolated to 4×4×4 wavevectors. The long-ranged forces of the Born charges are left out in this cell, where the filled and empty levels at that k-point, which may be a defect's, lie within 0.5 eV, and the levels there are smeared by 0.05 eV. A mode's diffusivity sums its couplings to the others by the heat flux, and we gave that sum's delta function a Gaussian's standard deviation of 0.34 meV, which is four spacings of the lower half of the modes. The modes have Bose–Einstein statistics, and the structure is frozen at every temperature. Anharmonicity, the long free paths of sound waves, any electrons' heat and a film's interfaces are left out.", "known_error": "It usually reads low, and it failed its check on changes. For about 35 chalcogenide glasses and films at room temperature, it gave a median of about 0.75 of the measured value, and 0.6 to 1.15 for eight in ten. Most bulk selenides read about 0.7, as did Ge₂Sb₂Te₅, the best-measured film, while one laboratory's films and two Te-rich glasses mostly read high. It followed the changes among bulk Ge–Ga–Se glasses, but among like tellurides it did worse than assuming none. Other temperatures are unchecked, and many such glasses soften or crystallise below 600 K.", "at_300_k_w_per_m_k": 0.159, "along_x_y_and_z_at_300_k_w_per_m_k": [0.152, 0.161, 0.162], "by_temperature_w_per_m_k": {"100 K": 0.147, "150 K": 0.154, "200 K": 0.156, "250 K": 0.158, "300 K": 0.159, "400 K": 0.159, "500 K": 0.16, "600 K": 0.16}}, "run_times": ["r²SCAN+rVV10 relaxation, perturbation theory and Allen–Feldman sums in our DFT code (100 atoms): 962 s on 16 vCPUs (AMD EPYC)."]}